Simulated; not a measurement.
{"formula": "CoSbS2", "space_group": "R-3m", "property": "Bader charges", "method": {"name": "r²SCAN, with Bader's analysis of the density", "program": "our DFT code", "known_error": "In our tests on over 100 crystals, our DFT code's and VASP's mean charges of an element differed by 0.01 e in the median, and by about 0.3 e at most, in perchlorates, where our DFT code's match a calculation with all the electrons."}, "notes": ["A Bader charge is not an oxidation state: in a salt it's usually smaller, and in an alloy it also counts how the atoms share the space.", "Our own script averages the atoms' charges, and gives any maximum of the density on a bond between two like atoms of a non-metal or metalloid to those atoms.", "Electrons between the atoms, as in an electride, count as an atom's unless the density has a maximum there.", "The values leave out spin–orbit coupling."], "values": {"mean_charges_e": {"Co": 0.8, "Sb": 0.43, "S": -0.62}, "mean_basin_volumes_Å3": {"Co": 9.1, "Sb": 27.4, "S": 19.7}}, "structure": {"cell": {"a": 3.364, "c": 23.197}, "sites": [["Co", "3a", 0, 0, 0], ["Sb", "3b", 0, 0, 0.5], ["S", "6c", 0, 0, 0.3825]], "relaxed_in": "r²SCAN", "starting_structure": "a calculated one from the Alexandria database"}, "ground_state": {"method": "r²SCAN", "program": "our DFT code", "energy_above_hull_meV_per_atom": 56, "magnetic_order": "none"}, "run_times": {"this_property": ["Our DFT code, r²SCAN single point with Bader charges (4 atoms, 3,200 k-points): 28 s on 4 vCPUs (AMD EPYC)."]}}